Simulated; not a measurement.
{"material": "amorphous Hf₅₃Zr₃₂Ti₁₅ oxide", "family": "amorphous high-κ oxides", "design": {"base": "Hf", "second": "Ti", "second_percent": 15, "third": "Zr", "third_percent": 32, "fourth": null, "fourth_percent": 0, "nitrogen": 0}, "nominal_atomic_percent": {"Hf": 17.67, "O": 66.67, "Ti": 5.0, "Zr": 10.67}, "method": "The learned potential PET-MAD-S 1.6 cooled 6 melts of about 101 atoms (starting temperature 3900 to 4500 K) at 86 to 98 K/ps, with its pressure corrected to DFT's, to 45% of their starting temperature, and then to 300 K in a few ps. r²SCAN+rVV10 then relaxed each glass's atoms and volume at 0 K. Springs kept the hot anions from pairing. So fast a quench leaves more disorder than a real glass has, and the composition may really crystallise or unmix. VASP then calculated the cells in r²SCAN+rVV10 at one k-point, without spin. A cell counts as relaxed if no force is over 0.15 eV/Å. A learned potential proposes how the ions follow a strain or a field, and directions in which it slides are pinned. That can leave one cell's modulus a fifth too high. The moduli are Voigt's averages, an upper bound. Neighbours are counted within 1.32 times the cation's usual distance to its three nearest anions, and their means are over the cations. The mean bond length averages each kind of bond's median. The formation energy is from the elements' crystals and molecules, whose runs had their own cutoff and k-meshes, with no correction. The electrons' responses are plain r²SCAN's. The spectrum is of independent electrons on a finer mesh, with the empty bands raised by HSE06's shift. Tauc's line is fitted where α is 30,000 to 200,000 per cm, and no gap is given where it ends well below the cells' lowest transitions. The index is at 633 nm, from ε∞ in a finite field, with that spectrum's dispersion.", "check_against_measurements": {"summary": "Against measurements on dense films and bulk glasses of oxides and oxynitrides, this method's mean error, and its root-mean-square error in a change, were: density 1% low and 5% (45 cases); Young's modulus 18% low and 21% (29 cases); index 1% high and 3% (34 cases); dielectric constant κ 3% low and 37% (76 cases); Tauc gap 13% low and 23% (31 cases, and 1 with no value). Over amorphous materials of all sorts, they were 1% high and 2% for 50 bond lengths, and 1% high and 13% for 53 coordination numbers. No formation energy or thermal conductivity was compared.", "properties": {"density": {"bar": "met", "least_change_taken_as_resolved": "12%"}, "Young's modulus": {"bar": "missed, with an error in a change of 21% (23% among films), against a bar of 11% and 64% for predicting no change", "least_change_taken_as_resolved": "26%"}, "refractive index": {"bar": "missed, with an error in a change of 4.1% among films, against a bar of 3.5% and 19% for predicting no change", "least_change_taken_as_resolved": "7%"}, "dielectric constant κ": {"bar": "missed, with an error in a change of 37% (45% among films), against a bar of 15% and 90% for predicting no change", "least_change_taken_as_resolved": "57%"}, "Tauc gap": {"bar": "missed, with an error in a change of 23%, against a bar of 9% and 39% for predicting no change", "least_change_taken_as_resolved": "26%"}, "mean bond length": {"bar": "missed, with an error in a change of 2.7% among films, against a bar of 2% and 22% for predicting no change", "least_change_taken_as_resolved": "4%"}, "mean coordination number": {"bar": "missed, with an error in a change of 13% (15% among films), against a bar of 10% and 69% for predicting no change", "least_change_taken_as_resolved": "17%"}}}, "known_limit": "In the comparison with measurements, five of nine films with much La or Zr had a calculated κ of 1.6 to 1.8 times the measured one, though two of LaLuO₃ had a third too little. So a rise in κ that comes from adding either may not be real.", "density_g_per_cm3": {"mean": 7.517, "standard_error": 0.081, "cells": 6}, "youngs_modulus_gpa": {"mean": 160.289, "standard_error": 4.394, "cells": 6}, "refractive_index": {"mean": 2.195, "standard_error": 0.012, "cells": 4}, "static_dielectric_constant": {"mean": 23.459, "standard_error": 1.904, "cells": 4}, "tauc_gap_ev": {"mean": 4.348, "standard_error": 0.079, "cells": 4}, "mean_coordination": {"mean": 6.475, "standard_error": 0.051, "cells": 6}, "mean_bond_length_angstrom": {"mean": 2.097, "standard_error": 0.004, "cells": 6}, "formation_energy_ev_per_atom": {"mean": -3.655, "standard_error": 0.007, "cells": 6}, "reuss_lower_bound_on_youngs_modulus_gpa": 148.687, "neighbours": {"Hf": {"O": {"number": 6.523, "median_distance_angstrom": 2.106}}, "O": {"Hf": {"number": 1.728, "median_distance_angstrom": 2.106}, "Ti": {"number": 0.426, "median_distance_angstrom": 1.958}, "Zr": {"number": 1.084, "median_distance_angstrom": 2.136}}, "Ti": {"O": {"number": 5.733, "median_distance_angstrom": 1.958}}, "Zr": {"O": {"number": 6.738, "median_distance_angstrom": 2.136}}}, "spectrum": {"note": "Near and below the gap it includes the defect states that so fast a quench leaves.", "photon_energy_ev": [3.3, 3.8, 4.3, 4.8, 5.3, 5.8, 6.3, 6.8, 7.3], "epsilon_2": [0.0, 0.0, 0.01, 0.258, 0.917, 1.697, 2.399, 3.462, 4.64]}, "notes_on_the_results": {"remarks": ["HSE06's highest filled and lowest empty levels at Γ, which may be a defect's, lie 3.98, 4.64, 4.28, 4.25 eV apart in the cells. It puts the six levels on each side of the gap 1.23 eV further apart, on average, than r²SCAN does.", "Tauc's line is fitted to the cells' mean r²SCAN spectrum of independent electrons, raised by that much, where α is 30,000 to 200,000 cm⁻¹. α first reaches 10,000 cm⁻¹ at 4.60 eV and 100,000 cm⁻¹ at 5.35 eV.", "The cells' own indices are 2.206, 2.205, 2.211, 2.159, and those cells' mean density is 7.590 g/cm³."]}, "run_times": ["melt and quench on the learned potential PET-MAD-S 1.6 (with VASP's single points, to correct its pressure), 6 runs (99 to 102 atoms): 5,346 to 10,815 s each on 4 vCPUs (AMD EPYC).", "r²SCAN+rVV10 relaxation in VASP, 6 runs (99 to 102 atoms): 474 to 2,551 s each on 16 vCPUs (AMD EPYC, Intel Xeon).", "r²SCAN response to a field in VASP, 4 runs (102 atoms): 1,940 to 5,103 s each on 16 vCPUs (AMD EPYC).", "r²SCAN+rVV10 force constants in VASP, 4 runs (102 atoms): 819 to 2,763 s each on 16 vCPUs (AMD EPYC, Intel Xeon).", "r²SCAN+rVV10 elastic constants in VASP, 6 runs (99 to 102 atoms): 1,142 to 4,197 s each on 16 vCPUs (AMD EPYC).", "HSE06 levels in VASP, 4 runs (102 atoms): 225 to 346 s each on 16 vCPUs (AMD EPYC).", "r²SCAN optical spectrum in VASP, 4 runs (102 atoms): 662 to 1,212 s each on 16 vCPUs (AMD EPYC, Intel Xeon)."]}